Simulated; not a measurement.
{"formula": "Pb2SnCl8", "space_group": "C2/m", "property": "Bader charges", "method": {"name": "r²SCAN+rVV10, with Bader's analysis of the density", "program": "our DFT code", "known_error": "In our tests on over 100 crystals, our DFT code's and VASP's mean charges of an element differed by 0.01 e in the median, and by about 0.3 e at most, in perchlorates, where our DFT code's match a calculation with all the electrons."}, "notes": ["Sites are numbered by element in the order of the structure's list, and are given only where an element's atoms differ by 0.05 e or more.", "A Bader charge is not an oxidation state: in a salt it's usually smaller, and in an alloy it also counts how the atoms share the space.", "Our own script averages the atoms' charges, and gives any maximum of the density on a bond between two like atoms of a non-metal or metalloid to those atoms.", "The values leave out spin–orbit coupling.", "The remaining notes are on the crystal's structure and ground state.", "Without spin–orbit coupling, the gap in r²SCAN+rVV10 of a halide of Tl or Pb is typically about 10% too narrow.", "With spin–orbit coupling a gap in r²SCAN+rVV10 is usually too narrow, so it needn't be nearer the real one than the gap without."], "caution": "The crystal's structure or ground state is in some doubt; see the notes after the results.", "values": {"mean_charges_e": {"Pb": 1.39, "Sn": 2.15, "Cl": -0.61}, "charges_of_unlike_sites_e": {"Cl1": -0.57, "Cl2": -0.65, "Cl3": -0.62}, "mean_basin_volumes_Å3": {"Pb": 23.3, "Sn": 12.6, "Cl": 30.5}}, "structure": {"cell": {"a": 12.024, "b": 9.133, "c": 5.9, "beta": 109.42}, "sites": [["Pb", "4i", 0.3527, 0, 0.6506], ["Sn", "2a", 0, 0, 0], ["Cl", "4i", 0.1179, 0, 0.7483], ["Cl", "4i", 0.4076, 0, 0.1904], ["Cl", "8j", 0.1363, 0.1866, 0.255]], "relaxed_in": "r²SCAN+rVV10", "starting_structure": "a calculated one from the Alexandria database"}, "ground_state": {"method": "r²SCAN+rVV10", "program": "our DFT code", "energy_above_hull_meV_per_atom": 32, "magnetic_order": "none"}, "notes_on_the_results": {"notes": ["The remaining notes are on the crystal's structure and ground state.", "The crystal's strongest bonds, judged by their lengths, formed layers before its relaxation, and now form a three-dimensional network."]}, "run_times": {"this_property": ["Our DFT code, r²SCAN+rVV10 single point with Bader charges (11 atoms, 120 k-points): 15 s on 16 vCPUs (Intel Xeon)."]}}